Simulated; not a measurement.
{"fragment": "H", "formula": "H", "covered_by": "I*, 10 in the cell, or 6.5 a nm²", "face": "TaSi₂(10-12)", "about": "Part of a network of reactions for the thermal atomic layer deposition of TaSi2 on itself. The slab was cut from the crystal at rev-vdW-DF2's lattice (a = 4.800, c = 6.586 Å), and is 7.6 Å thick, with its lowest 52% of atoms held and Si outermost. In rev-vdW-DF2 it had the lowest surface energy of 24 endings of 6 low-index faces that aren't polar, each in its smallest cell, at chemical potentials midway between those of the film's equilibria with its two neighbouring solids. In rev-vdW-DF2's tests of this slab with Cl, CO and an adatom, a finer k-mesh than the energies' moved an energy of adsorption by up to 0.009 eV (0.6%), a wider cell (where the site was the same) by 0.01 eV (0.7%), and more held layers by 0.06 eV (3.8%), where the percentages are of those energies' mean size.", "method": "Plane-wave PAW DFT in our DFT code. rev-vdW-DF2 made the structures and vibrations, from starts that learned potentials proposed, and r²SCAN+rVV10, optB88-vdW and RPBE are single points on those structures. optB88-vdW is close kin to rev-vdW-DF2, so their agreement shows little. RPBE has no dispersion, so it binds large fragments too weakly, to the slab and to each other. A star marks what is adsorbed. Energies are electronic, with no zero-point energy unless they say so. PET-MAD ran with D3 dispersion. The slab is Ta27Si60, with its lowest 45 atoms held, in a cell of 1.53 nm² by 22.5 Å, with a dipole correction. Its k-mesh is 2×2 shifted for structures and 3×3 shifted for energies, which are extrapolated from a Gaussian smearing of 0.2 eV. Each energy had a search for lower electronic states. rev-vdW-DF2's also tested for a magnet, and the other methods have spin only where it found one. In a bond or a structure the slab's atoms are marked (s) and the layer's (l), and z is from the slab's highest atom under the layer alone. Atoms count as bonded within 1.22 times the sum of their covalent radii plus 0.1 Å, and hollows of different stacking aren't told apart. Wavenumbers are with the slab held still, so by the reduced mass the stretch of a bond to one of its atoms is too low, by up to about half where that atom is much the lighter. The layer is held still too, so the stretch of a heavy atom's bond to one of its light atoms can be several times too low. The layer's copies are spectators, and whatever the equation names is added to them. Every structure has that same count, which stay whole on the slab but are arranged anew, and its energy is taken against the layer alone, as its own search arranged it, which needn't be the lowest way. What is added can squeeze the spectators into the rest of a small cell, which can cost more than on a wide face at this coverage. Only a metal atom that is added, bare or in a complex, may bond to spectators, and not if one of its ligands is their like. Any other bond to one counts as another species, and so as another step. Whether such a layer would form, or last at a process's temperature, isn't tested here.", "the_layer_alone_in_rev-vdW-DF2": {"copies_by_their_bonds": {"I to 1 Si and 1 Ta": 5, "I to 1 Si": 4, "I to 1 Ta": 1}, "it_rebuilds_the_face": "It moves atoms of the slab by up to about 0.8 Å."}, "known_errors": ["Against 9 binding energies of H, O and small molecules on Ru, Rh and Ir, derived from measurements, the mean absolute error was 0.33 eV (29% of the mean size) in rev-vdW-DF2, 0.49 (43%) in r²SCAN+rVV10, 0.33 (29%) in optB88-vdW and 0.29 (25%) in RPBE. In rev-vdW-DF2, all of them were too strong. RPBE's error is mostly that of NH₃ and two alkanes, which it binds too weakly or not at all. In rev-vdW-DF2, 7 differences between them of over 0.2 eV (0.61 on average) were 25% off, and 100% had the right sign. So rev-vdW-DF2 missed our pass mark (0.2 eV and 25%, with differences under 50% off and 85% right in sign). Trends between faces are barely tested. No measured case had a halogen, a precursor or a large ligand, or was on Mo or a compound.", "That check is of clean faces. Among spectators only two values were checked, water's binding among O on Ru and CO's barrier to burning among O on Rh (with 0.44 of a layer, against the measured 0.5), and the mean absolute error was 0.18 eV (20% of the mean size) in rev-vdW-DF2, 0.33 (37%) in r²SCAN+rVV10, 0.18 (21%) in optB88-vdW and 0.27 (30%) in RPBE. These are too few for a pass.", "A lower arrangement may exist. A fragment that is no step's reactant has seldom had such a start.", "Of 161 random states and tops on covered faces, a search twice as long from another seed found one lower by over 0.1 eV for 29 (18%), by 1.12 eV at most, and only a higher one for 25. It found one for 1 of the 2 that had none.", "In 14 random cases with no spin in the narrower cells, VASP's r²SCAN+rVV10 gave the saddles' heights over their two ends within 0.008 eV of this program's on average (1.0% of their mean size), and 0.04 eV at worst."], "search": "The learned potential PET-MAD relaxed 118 starts, and then 64 changes to the lowest. Some were set aside, as it bonded to a spectator (5 starts); one of the slab's atoms left its site (1 start); a spectator rose out of contact with the slab (1 start). Another learned potential relaxed the lowest again. DFT relaxed 5 of the proposed structures.", "reaction": "0.5 H2(g) → H*", "its_energy_eV": {"covered": {"rev-vdW-DF2": -0.06, "r²SCAN+rVV10": -0.02, "optB88-vdW": -0.03, "RPBE": 0.1, "range": "0.16 eV, of values near zero (0.04 eV without RPBE)", "signs": "differ, but only by RPBE's"}, "clean": {"rev-vdW-DF2": -0.36, "r²SCAN+rVV10": -0.46, "optB88-vdW": -0.33, "RPBE": -0.22}}, "rise_from_the_clean_face_eV": {"rev-vdW-DF2": 0.3, "r²SCAN+rVV10": 0.44, "optB88-vdW": 0.3, "RPBE": 0.32, "range": "0.14 eV, 41% of their mean size (0.14 eV without RPBE)", "signs": "agree"}, "in_rev-vdW-DF2": {"bonded": "H to 2 Ta", "bonded_on_the_clean_face": "H to 1 Si and 1 Ta", "bonds_to_the_slab_Å": {"H1–Ta(s)": [1.91, 1.97]}, "bader_charge_e": -0.42, "work_function_eV": {"the_layer_alone": 4.92, "with_it": 4.95}, "wavenumbers_cm-1": "648 997 1303", "to_the_nearest_spectators_Å": ["H1–I(l) 2.80", "H1–I(l) 3.55", "H1–I(l) 4.06"], "structure_Å": "H1 0.00 0.00 -0.62; Ta(s) -1.54 -0.13 -1.74; Ta(s) 1.37 -1.25 -1.26; I(l) 0.36 -1.76 1.52; I(l) 1.78 1.47 2.08; I(l) -2.43 1.04 2.47"}, "notes_on_the_results": {"doubts": ["H*, with the layer, moves an atom of the slab by about 0.83 Å, so it doesn't simply lie on the face as that was cut."]}, "run_times": ["a search for a fragment's layers with the learned potential PET-MAD (103 atoms): 1,424 s on 16 vCPUs (AMD EPYC).", "anneals by molecular dynamics, and relaxations with a learned potential, and not DFT (97 atoms): 120 s on one shared H100.", "relaxations with a learned potential, and not DFT, 2 runs (97 to 98 atoms): 1 s each on one shared H100.", "rev-vdW-DF2 relaxation of a slab in our DFT code, 10 runs (97 to 98 atoms): 83 to 222 s each on 16 vCPUs (AMD EPYC, Intel Xeon).", "rev-vdW-DF2 single point on a slab in our DFT code, with a search for lower electronic states, 4 runs (97 to 98 atoms): 46 to 442 s each on 16 vCPUs (AMD EPYC).", "a search for a fragment's poses with the learned potential PET-MAD (88 atoms): 62 s on 16 vCPUs (AMD EPYC).", "a search for a fragment's poses among spectators with the learned potential PET-MAD (98 atoms): 592 s on 16 vCPUs (Intel Xeon).", "r²SCAN+rVV10 single point on a slab in our DFT code, with a search for lower electronic states, 2 runs (97 to 98 atoms): 205 to 263 s each on 16 vCPUs (AMD EPYC).", "optB88-vdW single point on a slab in our DFT code, with a search for lower electronic states, 2 runs (97 to 98 atoms): 67 to 99 s each on 16 vCPUs (AMD EPYC).", "RPBE single point on a slab in our DFT code, with a search for lower electronic states, 2 runs (97 to 98 atoms): 61 to 76 s each on 16 vCPUs (AMD EPYC).", "rev-vdW-DF2 force constants of an adsorbate by finite differences in our DFT code (98 atoms): 202 s on 16 vCPUs (AMD EPYC)."]}